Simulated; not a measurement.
{"formula": "Sr2NiRhSn4", "space_group": "Amm2", "property": "Bader charges", "method": {"name": "r²SCAN, with Bader's analysis of the density", "program": "our DFT code", "known_error": "In our tests on over 100 crystals, our DFT code's and VASP's mean charges of an element differed by 0.01 e in the median, and by about 0.3 e at most, in perchlorates, where our DFT code's match a calculation with all the electrons."}, "notes": ["Sites are numbered by element in the order of the structure's list, and are given only where an element's atoms differ by 0.05 e or more.", "A Bader charge is not an oxidation state: in a salt it's usually smaller, and in an alloy it also counts how the atoms share the space.", "Our own script averages the atoms' charges, and gives any maximum of the density on a bond between two like atoms of a non-metal or metalloid to those atoms.", "Electrons between the atoms, as in an electride, count as an atom's unless the density has a maximum there.", "The values leave out spin–orbit coupling."], "structure": {"cell": {"a": 7.552, "b": 4.302, "c": 11.921}, "sites": [["Sr", "2a", 0, 0, 0], ["Sr", "2b", 0.5, 0, 0.1116], ["Ni", "2a", 0, 0, 0.2714], ["Rh", "2b", 0.5, 0, 0.8401], ["Sn", "4c", 0.1955, 0, 0.7142], ["Sn", "4c", 0.2962, 0, 0.3946]], "relaxed_in": "r²SCAN", "starting_structure": "a calculated one from the Open Quantum Materials Database"}, "values": {"mean_charges_e": {"Sr": 1.35, "Ni": -0.63, "Rh": -1.1, "Sn": -0.24}, "charges_of_unlike_sites_e": {"Sn1": -0.29, "Sn2": -0.2}, "mean_basin_volumes_Å3": {"Sr": 19.9, "Ni": 17.7, "Rh": 23.2, "Sn": 28.2}}, "ground_state": {"method": "r²SCAN", "program": "our DFT code", "energy_above_hull_meV_per_atom": 15, "magnetic_order": "none"}, "run_times": {"this_property": ["Our DFT code, r²SCAN single point with Bader charges (8 atoms, 540 k-points): 58 s on 4 vCPUs (AMD EPYC)."]}}